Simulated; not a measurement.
{"material": "AlN with Zn on 16.7% of the cation sites and Ti on 16.7% of the cation sites, as a (0001) film at -3% biaxial strain", "wanted": "its permittivity, stiffness and piezoelectric constants", "series": ["AlN with 8 X on cation sites and 8 Ti on cation sites, in a cell of 48 formula units, as a film at -3% strain: the element X changes", "AlN with n Zn on cation sites and n Ti on cation sites, in a cell of 48 formula units, as a film at -3% strain: the number n changes", "AlN with 8 Zn on cation sites and 8 Ti on cation sites, in a cell of 48 formula units, as a film: the strain changes", "AlN with 8 Zn on cation sites and 8 X on cation sites, in a cell of 48 formula units, as a film at -3% strain: the element X changes"], "method": "Plane-wave PAW DFT in our DFT code, at 0 K, in a neutral periodic cell of 48 formula units, Al32Zn8Ti8N48, with a smooth cutoff centred at 570 eV (510 in HSE06). Structures were searched with the learned potential PET-MAD, and relaxed on the forces of r²SCAN+rVV10. The cations are in one fixed quasi-random arrangement. The film is a bulk cell with no surfaces, whose plane is held at this strain from the same composition's stress-free wurtzite phase (positive is tensile). Its height is free. Values in r²SCAN, PBEsol and LDA are each relaxed again in that functional, on its own lattice. Gaps are between the last filled and the first empty level on four k-points that include Γ, after a search for lower electronic states, and HSE06's are on the r²SCAN+rVV10 structures. Optical permittivities and Born charges are by perturbation theory, on k-points that our DFT code refines. The ions' harmonic response, the stiffness and the Berry phases are by finite differences on the k-point (¼, ¼, ¼).", "definitions": "Permittivities are relative and at fixed strain, stiffnesses are at fixed field, and piezoelectric constants are the proper ones. All are those of one domain, with no part from moving walls, hopping defects or a change of phase. Axis 3 is c, from a cation to the anion that it bonds along c, and the tensors are averaged about it. d33f = e33/C33 and e31f = e31 − e33·C13/C33 are a clamped film's, kt² = e33²/(e33² + ε₀·ε33·C33), and the sound speed is the longitudinal one at open circuit. Stiffnesses are the slopes of the stress in the strained state, and C13 is that of σ3. The effective polar frequency is that at which one vibration with all the Born charges' strength would give the ions' part of the permittivity. The shifts are means along axis 3, for a field or a strain along it, and linearity is tested only there. Coordinations are Hoppe's effective ones.", "known_errors": ["Mean errors of r²SCAN+rVV10 against measurements at room temperature, with marks that were set beforehand: undoped wurtzites' stiffness, 5% on 15 values (mark 10%); undoped wurtzites' piezoelectric constants, 17% on 6 values (mark 20%); undoped wurtzites' static permittivity, 8% on 5 values (mark 15%); AlScN's stiffness, 5% on 14 values (mark 10%) and 8% on 6 changes with doping (mark 50%); AlScN's piezoelectric constants e, 10% on 11 values (mark 20%) and 22% on 2 changes with doping (mark 50%); AlScN's piezoelectric constants d, 13% on 7 values (mark 30%); d33 in wurtzite alloys other than AlScN, 57% on 4 values (mark 30%), which misses; their gain in d33, 37% on 6 changes with doping (mark 50%); AlN alloys' coupling, 36% on 7 values (mark 30%) and 65% on 2 changes with doping (mark 50%), which misses; AlN alloys' sound speed, 6% on 5 values (mark 7%) and 20% on 3 changes with doping (mark 50%); AlN alloys' static permittivity, 19% on 8 values (mark 20%); wurtzites' optical permittivity, 12% on 11 values (mark 10%) and 37% on 5 changes with doping (mark 50%), which misses.", "For AlN and its alloys alone, the sizes were off by these amounts: static permittivity −35 to +15% (9 values); constants e −13 to +24% (14 values); constants d −22 to +28% (9 values); coupling −4 to +94% (7 values); stiffness −16 to +14% (19 values); optical permittivity −6 to −3% (3 values).", "Most alloys' measured values are films' or resonators', and laboratories differ by up to about half, so that error may not all be the method's. Strained films, GaN's piezoelectric constants and hosts other than AlN, GaN and ZnO weren't checked against measurements.", "Against denser k-meshes, in three alloys, the semilocal permittivities, stiffnesses and e33 moved by 0.2% at most, and the shears' e by under 2%.", "In 8 polar cells VASP, along our DFT code's patterns of shifts, differed on average by 12.6% in the ions' part of ε33, 1.2% in e33 and 0.3% in C33.", "In 12 nitride alloys, the standard deviation between two or three quasi-random arrangements was 0 to 8% in e33, 1 to 12% in d33f and 0 to 5% in ε33."], "phases": {"wurtzite": {"static_permittivity_33": {"r²SCAN+rVV10": 11.13, "r²SCAN": 11.2, "PBEsol": 11.97, "LDA": 11.7}, "static_permittivity_11": {"r²SCAN+rVV10": 9.54, "r²SCAN": 9.56, "PBEsol": 10.26, "LDA": 10.07}, "optical_permittivity_33": {"r²SCAN+rVV10": 5.59, "r²SCAN": 5.56, "PBEsol": 6.17, "LDA": 6.12}, "optical_permittivity_11": {"r²SCAN+rVV10": 5.29, "r²SCAN": 5.26, "PBEsol": 5.81, "LDA": 5.77}, "e33_C_per_m2": {"r²SCAN+rVV10": 0.88, "r²SCAN": 0.82, "PBEsol": 0.92, "LDA": 1.0}, "e31_C_per_m2": {"r²SCAN+rVV10": -0.71, "r²SCAN": -0.69, "PBEsol": -0.73, "LDA": -0.76}, "e15_C_per_m2": {"r²SCAN+rVV10": -0.44, "r²SCAN": -0.42, "PBEsol": -0.46, "LDA": -0.48}, "d33f_pm_per_V": {"r²SCAN+rVV10": 2.29, "r²SCAN": 2.14, "PBEsol": 2.58, "LDA": 2.66}, "e31f_C_per_m2": {"r²SCAN+rVV10": -1.01, "r²SCAN": -0.97, "PBEsol": -1.07, "LDA": -1.13}, "thickness_coupling_kt2_percent": {"r²SCAN+rVV10": 2.0, "r²SCAN": 1.7, "PBEsol": 2.2, "LDA": 2.5}, "C33_GPa": {"r²SCAN+rVV10": 383, "r²SCAN": 381, "PBEsol": 359, "LDA": 377}, "C11_GPa": {"r²SCAN+rVV10": 380, "r²SCAN": 379, "PBEsol": 353, "LDA": 370}, "C12_GPa": {"r²SCAN+rVV10": 177, "r²SCAN": 174, "PBEsol": 170, "LDA": 180}, "C13_GPa": {"r²SCAN+rVV10": 131, "r²SCAN": 128, "PBEsol": 130, "LDA": 139}, "C44_GPa": {"r²SCAN+rVV10": 82, "r²SCAN": 83, "PBEsol": 74, "LDA": 77}, "sound_speed_along_c_km_per_s": {"r²SCAN+rVV10": 9.85, "r²SCAN": 9.83, "PBEsol": 9.57, "LDA": 9.7}, "gap_eV": {"r²SCAN+rVV10": 1.38, "r²SCAN": 1.39, "PBEsol": 1.15, "LDA": 1.12, "HSE06": 2.27}, "lattice_constants_A": {"r²SCAN+rVV10": [3.069, 5.145], "r²SCAN": [3.073, 5.152], "PBEsol": [3.073, 5.153], "LDA": [3.048, 5.11]}, "what_explains_them_in_r²SCAN+rVV10": {"c_over_a": 1.676, "mean_u": 0.3729, "least_and_most_buckling_of_a_column_A": [0.55, 0.73], "volume_per_cation_site_A3": 20.98, "density_g_per_cm3": 4.027, "by_element": {"Al": {"coordination": 3.9, "bond_A": 1.866, "bader_charge_e": 2.5, "born_charge_11_33_e": [2.67, 2.78], "shift_against_N_pm_per_MV_per_cm": 0.21, "shift_against_N_pm_per_percent_of_strain": 0.7}, "Zn": {"coordination": 3.9, "bond_A": 1.993, "bader_charge_e": 1.1, "born_charge_11_33_e": [1.75, 1.97], "shift_against_N_pm_per_MV_per_cm": 0.24, "shift_against_N_pm_per_percent_of_strain": 0.81}, "Ti": {"coordination": 3.9, "bond_A": 1.899, "bader_charge_e": 2.02, "born_charge_11_33_e": [3.58, 3.73], "shift_against_N_pm_per_MV_per_cm": 0.24, "shift_against_N_pm_per_percent_of_strain": 1.33}, "N": {"coordination": 3.9, "bond_A": 1.887, "bader_charge_e": -2.19, "born_charge_11_33_e": [-2.67, -2.8]}}, "mean_stress_in_the_plane_GPa": -12.8, "effective_polar_frequency_11_33_per_cm": [648, 593], "ions'_part_of_the_permittivity_33": {"linear": 5.55, "between fields of ±1 MV/cm": 5.54}, "with_the_ions_clamped": {"e33_C_per_m2": -0.88, "C33_GPa": 480}, "ions'_part_of_e33_C_per_m2": {"linear": 1.75, "between strains of ±0.5%": 1.75}}}}, "changes": {"from": "AlN with Zn on 16.7% of the cation sites and Ti on 16.7% of the cation sites, as a (0001) film at 0% biaxial strain", "the wurtzite phase's static permittivity along c": {"r²SCAN+rVV10": -1.17, "r²SCAN": -1.15, "PBEsol": -1.31, "LDA": -1.28, "methods_agree_on_the_sign": "yes"}, "the wurtzite phase's e33, in C/m²": {"r²SCAN+rVV10": -0.73, "r²SCAN": -0.71, "PBEsol": -0.78, "LDA": -0.82, "methods_agree_on_the_sign": "yes"}, "the wurtzite phase's d33 with its plane clamped, in pm/V": {"r²SCAN+rVV10": -3.13, "r²SCAN": -3.0, "PBEsol": -3.63, "LDA": -3.7, "methods_agree_on_the_sign": "yes"}, "the wurtzite phase's thickness coupling kt², in %": {"r²SCAN+rVV10": -5.4, "r²SCAN": -5.0, "PBEsol": -6.1, "LDA": -6.6, "methods_agree_on_the_sign": "yes"}, "the wurtzite phase's C33, in GPa": {"r²SCAN+rVV10": 86, "r²SCAN": 83, "PBEsol": 85, "LDA": 91, "methods_agree_on_the_sign": "yes"}}, "r²SCAN+rVV10_structure_of_the_wurtzite_phase": {"cell_A": [[9.206, 0.0, 0.0], [0.0, 10.63, 0.0], [0.0, 0.0, 10.289]], "fractional_positions": {"Al": "0.9956 0.0024 0.9983; 0.1656 0.2459 0.0014; 0.0034 0.1640 0.2501; 0.9970 0.0035 0.5027; 0.1668 0.2461 0.5039; 0.0001 0.1668 0.7491; 0.1652 0.4125 0.7463; 0.9975 0.6692 0.2579; 0.1644 0.9238 0.2506; 0.9989 0.4986 0.5095; 0.9938 0.6675 0.7443; 0.1648 0.9231 0.7476; 0.3301 0.1651 0.2514; 0.4999 0.4108 0.2505; 0.5007 0.2454 0.4995; 0.3331 0.4980 0.9994; 0.5042 0.7524 0.9902; 0.5016 0.9241 0.2540; 0.5071 0.7560 0.5035; 0.5006 0.9168 0.7476; 0.8333 0.2445 0.9941; 0.6662 0.1627 0.2533; 0.6665 0.0003 0.4999; 0.8339 0.2456 0.5030; 0.6649 0.1649 0.7427; 0.8303 0.4141 0.7454; 0.6643 0.4996 0.9937; 0.8330 0.9227 0.2550; 0.6685 0.4985 0.5052; 0.8325 0.7546 0.5039; 0.6666 0.6670 0.7487; 0.8325 0.9194 0.7491", "Zn": "0.1681 0.4106 0.2565; 0.3405 0.9970 0.0028; 0.3380 0.0037 0.5036; 0.3350 0.1641 0.7468; 0.5027 0.4125 0.7494; 0.3358 0.6722 0.7507; 0.6669 0.9968 0.0004; 0.8255 0.7568 0.9990", "Ti": "0.9991 0.4988 0.9952; 0.1623 0.7558 0.9965; 0.1677 0.7554 0.5026; 0.5002 0.2450 0.9982; 0.3345 0.6680 0.2416; 0.3351 0.4964 0.5037; 0.8366 0.4126 0.2513; 0.6688 0.6686 0.2501", "N": "0.9978 0.0001 0.1854; 0.1645 0.2423 0.1829; 0.9994 0.1674 0.4344; 0.1626 0.4178 0.4492; 0.9983 0.0032 0.6845; 0.1555 0.2530 0.6838; 0.0006 0.1684 0.9358; 0.1682 0.4147 0.9359; 0.9935 0.5082 0.1852; 0.1593 0.7528 0.1913; 0.9975 0.6634 0.4411; 0.1526 0.9139 0.4321; 0.9978 0.5001 0.6920; 0.1529 0.7563 0.6844; 0.0034 0.6609 0.9285; 0.1571 0.9162 0.9323; 0.3327 0.9980 0.2003; 0.5018 0.2473 0.1920; 0.3317 0.1787 0.4315; 0.5079 0.4158 0.4333; 0.3324 0.9879 0.6917; 0.5093 0.2457 0.6755; 0.3315 0.1735 0.9438; 0.4978 0.4176 0.9489; 0.3424 0.5017 0.1856; 0.5031 0.7551 0.1822; 0.3411 0.6694 0.4318; 0.5116 0.9116 0.4324; 0.3236 0.4983 0.6817; 0.5104 0.7518 0.6810; 0.3312 0.6661 0.9535; 0.5020 0.9075 0.9267; 0.6685 0.0007 0.1973; 0.8338 0.2474 0.1833; 0.6701 0.1672 0.4354; 0.8358 0.4154 0.4391; 0.6684 0.9996 0.6827; 0.8343 0.2496 0.6859; 0.6695 0.1742 0.9266; 0.8305 0.4138 0.9352; 0.6675 0.4965 0.1850; 0.8349 0.7531 0.2010; 0.6701 0.6642 0.4368; 0.8352 0.9177 0.4394; 0.6773 0.5055 0.6831; 0.8320 0.7520 0.6860; 0.6596 0.6590 0.9332; 0.8433 0.9219 0.9276"}}, "run_times": ["one phase's search with PET-MAD, and its r²SCAN+rVV10 relaxations in our DFT code, 2 runs (96 atoms): 131 to 194 s each on 8 vCPUs (AMD EPYC).", "one phase's r²SCAN+rVV10 relaxations in our DFT code as a clamped film, with starts and steps from PET-MAD (96 atoms): 147 s on 8 vCPUs (Intel Xeon).", "r²SCAN+rVV10 relaxations and responses to fields and strains, for 1 phase, in our DFT code (96 atoms): 1,935 s on 16 vCPUs (Intel Xeon Platinum 8259CL).", "the phases relaxed again in r²SCAN, in our DFT code, with steps from PET-MAD (96 atoms): 118 s on 8 vCPUs (Intel Xeon).", "r²SCAN relaxations and responses to fields and strains, for 1 phase, in our DFT code (96 atoms): 490 s on 16 vCPUs (AMD EPYC).", "the phases relaxed again in PBEsol, in our DFT code, with steps from PET-MAD (96 atoms): 155 s on 8 vCPUs (Intel Xeon).", "PBEsol relaxations and responses to fields and strains, for 1 phase, in our DFT code (96 atoms): 1,013 s on 16 vCPUs (Intel Xeon).", "the phases relaxed again in LDA, in our DFT code, with steps from PET-MAD (96 atoms): 134 s on 8 vCPUs (Intel Xeon).", "LDA relaxations and responses to fields and strains, for 1 phase, in our DFT code (96 atoms): 303 s on 16 vCPUs (AMD EPYC).", "HSE06 single points in our DFT code, with a search for lower electronic states (96 atoms): 365 s on 16 vCPUs (AMD EPYC 9755)."]}